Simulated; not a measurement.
{"formula": "Hf5Co4", "space_group": "C2/m", "property": "Bader charges", "method": {"name": "r²SCAN, with Bader's analysis of the density", "program": "our DFT code", "known_error": "In our tests on over 100 crystals, our DFT code's and VASP's mean charges of an element differed by 0.01 e in the median, and by about 0.3 e at most, in perchlorates, where our DFT code's match a calculation with all the electrons."}, "notes": ["Sites are numbered by element in the order of the structure's list, and are given only where an element's atoms differ by 0.05 e or more.", "A Bader charge is not an oxidation state: in a salt it's usually smaller, and in an alloy it also counts how the atoms share the space.", "Our own script averages the atoms' charges, and gives any maximum of the density on a bond between two like atoms of a non-metal or metalloid to those atoms.", "Electrons between the atoms, as in an electride, count as an atom's unless the density has a maximum there.", "The values leave out spin–orbit coupling.", "The remaining notes are on the crystal's structure and ground state.", "r²SCAN puts the magnetic metals Cr, Fe and Co too low in energy beside many of their compounds, so one that has been made can seem unstable, most of all where that element is among its competing phases."], "values": {"mean_charges_e": {"Hf": 1.26, "Co": -1.57}, "charges_of_unlike_sites_e": {"Hf1": 0.97, "Hf2": 1.33, "Hf3": 1.33}, "mean_basin_volumes_Å3": {"Hf": 15.2, "Co": 18.2}}, "structure": {"cell": {"a": 9.278, "b": 4.095, "c": 8.416, "beta": 111.58}, "sites": [["Hf", "2a", 0, 0, 0], ["Hf", "4i", 0.1126, 0, 0.4004], ["Hf", "4i", 0.2445, 0, 0.8207], ["Co", "4i", 0.3811, 0, 0.3822], ["Co", "4i", 0.4494, 0, 0.1457]], "relaxed_in": "r²SCAN", "starting_structure": "a calculated one from the Alexandria database"}, "ground_state": {"method": "r²SCAN", "program": "our DFT code", "energy_above_hull_meV_per_atom": 176, "magnetic_order": "none"}, "run_times": {"this_property": ["Our DFT code, r²SCAN single point with Bader charges (9 atoms, 675 k-points): 55 s on 16 vCPUs (Intel Xeon)."]}}